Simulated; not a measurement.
{"formula": "Sr2RhAg3Sn4", "space_group": "P-4m2", "property": "plasma frequency and Fermi velocity", "method": {"name": "r²SCAN", "program": "The DFT code and BoltzTraP2 26.3.1", "known_error": "In our tests on 28 metals, its plasma frequencies missed the measured ones by 13% in the median and were mostly too high, most of all in the magnets Fe and FeSn, at 1.7 and 2.6 times the measured."}, "notes": ["BoltzTraP2 interpolated the bands from 3570 irreducible k-points. The sums over the Fermi surface are at 300 K, without spin–orbit coupling. The plasma frequency is Drude's, unscreened. All electrons are taken to have one mean free path λ, which isn't calculated. Correlations that make electrons heavier are left out."], "structure": {"cell": {"a": 4.663, "c": 11.37}, "sites": [["Sr", "2g", 0, 0.5, 0.2406], ["Rh", "1a", 0, 0, 0], ["Ag", "1b", 0.5, 0.5, 0], ["Ag", "2g", 0, 0.5, 0.6437], ["Sn", "1c", 0.5, 0.5, 0.5], ["Sn", "1d", 0, 0, 0.5], ["Sn", "2g", 0, 0.5, 0.8828]], "relaxed_in": "r²SCAN", "starting_structure": "a calculated one from the Alexandria database"}, "values": {"plasma_frequency_eV": 4.88, "rms_fermi_velocity_1e5_m_per_s": 6.89, "resistivity_times_mean_free_path_1e-16_ohm_m2": 15.1, "lowest_plasma_frequency_eV": 2.05, "highest_plasma_frequency_eV": 5.8, "resistivity_times_mean_free_path_along_best_axis_1e-16_ohm_m2": 10.9, "resistivity_times_mean_free_path_along_worst_axis_1e-16_ohm_m2": 68.6}, "ground_state": {"method": "r²SCAN", "program": "dft", "energy_above_hull_meV_per_atom": 75, "magnetic_order": "none"}, "notes_on_the_results": {"notes": ["The plasma frequency is 5.80 eV in the ab plane and 2.05 along c, with a root mean square of 4.88. On their own k-mesh, these sums have 0.48 states per eV and atom at the Fermi level.", "The resistivity times λ is 10.9 × 10⁻¹⁶ Ω m² in the ab plane and 68.6 along c, with a harmonic mean of 15.1."]}, "run_times": {"this_property": ["r²SCAN single point with band energies (10 atoms, 196 k-points, bands at 40 k-points): 33 s on 4 vCPUs (AMD EPYC).", "r²SCAN single point with band energies, 12 runs (10 atoms, 196 k-points): from 16 s (bands at 92 k-points) to 64 s (bands at 1,350 k-points) on 16 vCPUs (AMD EPYC), summing to 8.3 min.", "BoltzTraP2, band interpolation and Boltzmann transport, 5 runs (10 atoms, 6 bands): from 4 s (40 irreducible k-points) to 15 s (1,350 irreducible k-points) on 4 vCPUs (Intel Xeon), summing to 40 s.", "BoltzTraP2, band interpolation and Boltzmann transport (10 atoms, 6 bands, 3,570 irreducible k-points): 73 s on 32 vCPUs (AMD EPYC).", "Together these used 3.0 vCPU-hours."]}}